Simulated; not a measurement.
{"formula": "Ba2TeSe5", "space_group": "Cm", "property": "surface energy and band edges", "of": {"face": "(2 0 -1)", "terminations": ["Te, with Ba at 0.71 Å beneath it as cut", "BaSe2, with Se at 0.59 Å beneath it as cut"]}, "method": {"name": "r²SCAN+rVV10 on a slab", "program": "dft"}, "notes": ["The cut breaks 11.6 Ba–Se (3.42 to 3.55 Å) and 4.6 Te–Se (3.01 Å) bonds per nm², for the two new faces together.", "The slab's two sides differ, so its energy and stress are their means, and any pair of numbers is in the order of the terminations.", "The slab is bare and stoichiometric. A learned potential (PET-OMat) chose its cut.", "The values leave out spin–orbit coupling.", "The remaining notes are on the crystal's structure and ground state.", "Without spin–orbit coupling, a narrow gap in r²SCAN+rVV10 of a compound of Sb, Te, Hg or Tl can be too wide as well as too narrow."], "caution": "Some of these results are doubtful; see the notes after them.", "structure": {"cell": {"a": 11.495, "b": 7.514, "c": 7.654, "beta": 131.79}, "sites": [["Ba", "2a", 0, 0, 0], ["Ba", "2a", 0.5001, 0, 0.4848], ["Te", "2a", 0.1786, 0, 0.7179], ["Se", "2a", 0.6748, 0, 0.2388], ["Se", "4b", 0.2477, 0.257, 0.9993], ["Se", "4b", 0.2557, 0.2514, 0.5007]], "relaxed_in": "r²SCAN+rVV10", "starting_structure": "a calculated one from the Alexandria database", "slab": {"atoms": 32, "thickness_A": 22.8, "surface_cell": {"a": 6.86, "b": 6.86, "gamma": 113.6}}}, "values": {"mean_surface_energy_J_per_m2": null, "ionisation_energy_eV": null, "electron_affinity_eV": null}, "ground_state": {"method": "r²SCAN+rVV10", "program": "dft", "energy_above_hull_meV_per_atom": 30, "magnetic_order": "none"}, "notes_on_the_results": {"notes": ["As cut, the slab has an electric field inside, from a polar cut or from charge that passes between its sides, and it wasn't relaxed. Another termination of this face needn't have one. Such a field tilts a slab's levels, and makes its energy depend on its thickness. So its figures are unreliable, and none is given as a value."], "on_the_method": {"known_error": "None applies, since it gives no value."}}, "run_times": {"this_property": ["The learned potential PET-OMat, first guess at the structure, which DFT may not use (8 atoms): 9 s on 4 vCPUs (Intel Xeon).", "The learned potential PET-OMat, screening and relaxations of candidate slabs, 4 runs (at most 128 atoms): from 54 s (1 face) to 3.4 min (12 faces) on 16 vCPUs (AMD EPYC), summing to 6.4 min.", "r²SCAN+rVV10 single point, 26 runs: from 13 s (24 atoms, 9 k-points, cell with vacuum) to 3.1 min (32 atoms, 64 k-points, cell with vacuum) on 16 vCPUs, summing to 27 min.", "r²SCAN+rVV10 single point, 6 runs: from 17 s (8 atoms, 150 k-points) to 27 s (8 atoms, 175 k-points) on 4 vCPUs (AMD EPYC), summing to 2.2 min.", "r²SCAN+rVV10 relaxation in a fixed cell, 12 runs (cell with vacuum): from 34 s (24 atoms, 16 k-points, 6 steps) to 3.5 min (32 atoms, 36 k-points, 5 steps) on 16 vCPUs, summing to 16 min.", "r²SCAN+rVV10 single point with band energies, 4 runs (32 atoms, cell with vacuum): from 50 s (25 k-points, bands at 13 k-points) to 1.9 min (64 k-points, bands at 20 k-points) on 16 vCPUs, summing to 5.0 min.", "r²SCAN+rVV10 single point with band energies, 2 runs (8 atoms, bands at 1 k-point): 8 s (4×4×4 k-mesh) and 13 s (100 k-points) on 4 vCPUs (AMD EPYC).", "HSE06 single point with band energies (8 atoms, 4×4×4 k-mesh, bands at 1 k-point): 40 s on 16 vCPUs (AMD EPYC).", "HSE06 single point, 4 runs (24 atoms, 9 k-points, cell with vacuum): 86 s to 1.8 min each on 16 vCPUs, summing to 6.6 min.", "Together these used 17 vCPU-hours.", "These runs were for 8 cuts of its faces together."]}}